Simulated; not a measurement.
{"formula": "ZnMnGa4Se8", "space_group": "C2", "property": "lattice thermal conductivity", "of": {"temperature_K": 600}, "method": {"name": "the phonons' Boltzmann equation with three-phonon, four-phonon and isotope scattering but none by spins, and wave-like tunnelling between branches, on forces from r²SCAN+rVV10", "program": "The DFT code, phono3py 4.13 and FourPhonon 1.3, with our own scripts for the force constants", "known_error": "In our test of r²SCAN near 300 K on 44 crystals that are bonded in three dimensions, it lay typically 13% above single crystals' measured values and 50% above polycrystals', and one in ten was off by a factor of 2. None of those was a metal or a magnet, or held hydrogen."}, "notes": ["The crystal is taken as perfectly ordered, and any mixing of its elements on one kind of site, as in a solid solution, would usually lower the conductivity, and greatly if their masses differ widely.", "The conductivity is a mean over directions, for the perfect lattice as it is at 0 K, whether or not that survives to this temperature.", "The force constants were fitted to the forces in 70 randomly displaced supercells, with Born charges found by perturbation theory with PBEsol+U, on the crystal as relaxed in that, with a U of 3.9 eV on Mn.", "The strongest bonds set the cubic forces' share, which says little of a loosely held atom.", "The carriers' medians are weighted by the heat that each mode carries, and that of the free path needn't be the product of the other two. These medians follow whichever modes still carry the heat, so more scattering can raise them.", "Branches are counted from the lowest at each wavevector.", "The phonons' mesh has 490 wavevectors, and a listed mode's share of the heat is that of all its equivalent wavevectors together. The modes nearest Γ also stand for the longer waves that the mesh misses, so their shares, and those of the lowest frequencies, depend on the mesh. The four-phonon rates are sampled at random, so the lifetime and share of a mode that is scattered mostly that way can be far off.", "Tunnelling between branches is in the conductivity, and is left out of the shares of the heat and of the medians.", "An element's sites are numbered in the order in which the structure lists them.", "The heat capacity and the diffusivity too are the vibrations' alone.", "Wavevectors q are in the reciprocal axes of the conventional cell.", "The remaining notes are on the crystal's structure and ground state.", "Without a U, the gap in r²SCAN+rVV10 of a compound with moments on an open d shell can be several times too narrow.", "r²SCAN+rVV10 can choose the wrong magnetic order, or give one to a crystal that really has none."], "structure": {"cell": {"a": 7.892, "b": 10.853, "c": 7.894, "beta": 90.03}, "sites": [["Zn", "2a", 0, 0, 0], ["Mn", "2b", 0, 0.4986, 0.5], ["Ga", "2a", 0, 0.4984, 0], ["Ga", "2b", 0, 0.0002, 0.5], ["Ga", "4c", 0.2497, 0.2494, 0.7533], ["Se", "4c", 0.0103, 0.8673, 0.7467], ["Se", "4c", 0.0125, 0.3633, 0.2413], ["Se", "4c", 0.2425, 0.1354, 0.4904], ["Se", "4c", 0.2455, 0.6313, 0.9871]], "relaxed_in": "r²SCAN+rVV10", "starting_structure": "a calculated one from the Alexandria database"}, "values": {"conductivity_W_per_m_K": 2.9, "conductivity_by_axis_W_per_m_K": {"a": 2.7, "b": 3.6, "c": 2.5}, "isotopically_pure_conductivity_W_per_m_K": 3.0, "conductivity_in_100_nm_grains_W_per_m_K": 2.0, "conductivity_by_axis_within_one_100_nm_grain_W_per_m_K": {"a": 1.8, "b": 2.4, "c": 1.7}, "frequency_below_which_heat_is_carried_in_100_nm_grains_cm-1": {"50%": 43, "90%": 84}, "percent_of_heat_by_the_lowest_three_branches_in_100_nm_grains": 70, "lattice_thermal_diffusivity_mm2_per_s": 1.7, "isochoric_heat_capacity_MJ_per_m3_K": 1.69, "heat_carriers": {"median_free_path_nm": 44, "median_speed_km_per_s": 2.1, "median_lifetime_ps": 21, "percent_of_heat_capacity_that_carries_half_the_heat": 0.95}, "frequency_below_which_heat_is_carried_cm-1": {"50%": 36, "90%": 71}, "percent_of_heat_by_frequency_cm-1": {"0 to 20": 16, "20 to 30": 21, "30 to 40": 18, "40 to 50": 18, "50 to 60": 12, "60 to 70": 4, "70 to 80": 3, "80 to 90": 2, "90 to 100": 2, "over 100": 3}, "percent_of_heat_by_branch": {"1": 31, "2": 26, "3": 22, "4": 7, "5": 2, "6": 2, "7 to 42": 11}, "modes_that_carry_the_most_heat": [{"branch": 3, "at": "q = (0, 1/5, 0)", "equivalent_wavevectors": 2, "frequency_cm-1": 22, "speed_km_per_s": 3.6, "lifetime_ps": 58, "percent_of_heat": 2.5}, {"branch": 3, "at": "q = (1/7, 0, 0)", "equivalent_wavevectors": 2, "frequency_cm-1": 23, "speed_km_per_s": 3.7, "lifetime_ps": 47, "percent_of_heat": 2.1}, {"branch": 3, "at": "q = (0, 0, 1/7)", "equivalent_wavevectors": 2, "frequency_cm-1": 23, "speed_km_per_s": 3.6, "lifetime_ps": 46, "percent_of_heat": 2.0}, {"branch": 3, "at": "q = (0, 1/5, 1/7)", "equivalent_wavevectors": 4, "frequency_cm-1": 36, "speed_km_per_s": 3.9, "lifetime_ps": 22, "percent_of_heat": 2.0}, {"branch": 3, "at": "q = (1/7, 1/5, 0)", "equivalent_wavevectors": 4, "frequency_cm-1": 36, "speed_km_per_s": 4.0, "lifetime_ps": 22, "percent_of_heat": 2.0}, {"branch": 1, "at": "q = (0, 1/5, 0)", "equivalent_wavevectors": 2, "frequency_cm-1": 16, "speed_km_per_s": 2.5, "lifetime_ps": 71, "percent_of_heat": 1.5}, {"branch": 2, "at": "q = (0, 1/5, 0)", "equivalent_wavevectors": 2, "frequency_cm-1": 16, "speed_km_per_s": 2.6, "lifetime_ps": 67, "percent_of_heat": 1.5}, {"branch": 1, "at": "q = (1/7, 1/5, 0)", "equivalent_wavevectors": 4, "frequency_cm-1": 16, "speed_km_per_s": 1.9, "lifetime_ps": 74, "percent_of_heat": 1.5}], "heat_capacity_weighted_anharmonic_linewidth_percent_of_frequency": 2.0, "cubic_forces_at_classical_thermal_displacements_percent_of_harmonic": 27, "four_phonon_percent_of_heat_carrying_phonons_scattering": 16, "tunnelling_percent_of_conductivity": 5}, "ground_state": {"method": "r²SCAN+rVV10", "program": "dft", "energy_above_hull_meV_per_atom": 1, "magnetic_order": "antiferromagnetic"}, "notes_on_the_results": {"notes": ["The forces are those of the antiferromagnetic state that was calculated, at 0 K. Its spins then have less symmetry than the crystal, so the fit averages the force constants over their domains, and misses the harmonic forces by 0.8%. Heat that the spins carry is left out, and so is their scattering of phonons. That scattering would lower the lattice's part, above all where the spins are disordered. In our test at 300 K, MnF₂, MnO and MnTe, and NiO and Fe₂O₃ with a U, came out at 0.7 to 1.4 times their measured conductivities, but Cr₂O₃ at 3.4 times.", "The conductivity would be 19% higher without four-phonon scattering, and unchanged in the relaxation-time approximation.", "Our own correction for the longest sound waves, which phono3py's mesh samples poorly, gives 13% of the conductivity.", "The grains' walls are taken to scatter every phonon. The conductivity in grains includes 0.15 W/(m K) of tunnelling, which was calculated again with the walls' scattering added to the modes' widths. The values by axis within one grain include tunnelling.", "Tunnelling isn't calculated again for the mean values without four-phonon scattering and with one isotope of each element, but is held at 0.15 W/(m K).", "By the fitted force constants, the lowest optical mode at Γ is 46 cm⁻¹, with 55% of its kinetic energy on Se (21% on Se2 and 19% on Se1) and 31% on Ga (19% on Ga3); and the lowest mode of the waves that double the cell, at q = (0, 0, 1/2), is 33 cm⁻¹, moving the atoms mostly along a, with 58% of its kinetic energy on Se (26% on Se4 and 17% on Se2), 29% on Ga (16% on Ga3 and 13% on Ga1) and 11% on Zn. Under 40 cm⁻¹ the fit can be off by tens of cm⁻¹, and can hide a weak instability. A mode can be low because its atoms are heavy, so these shares needn't show which atom is held most loosely.", "A separate calculation of its harmonic spectrum, by frozen waves, found no imaginary mode at its own wavevectors."]}, "run_times": {"this_property": ["Drawing of randomly displaced supercells: 2 s on 4 vCPUs (AMD EPYC).", "r²SCAN+rVV10 single point, 74 runs (spin-polarised): from 31 s (84 atoms, 4 k-points) to 6.9 min (140 atoms, 2×2×2 k-mesh) on 16 vCPUs, summing to 2.6 h.", "PBEsol+U single point, 2 runs (28 atoms, spin-polarised): 17 s (16 k-points) and 63 s (72 k-points) on 16 vCPUs.", "PBEsol+U relaxation (28 atoms, 16 k-points, spin-polarised, 5 steps): 23 s on 16 vCPUs (AMD EPYC).", "PBEsol+U single point with band energies, 2 runs (28 atoms, 72 k-points, spin-polarised): 61 s (bands at 7 k-points) and 2.4 min (bands at 85 k-points) on 16 vCPUs (AMD EPYC).", "PBEsol+U DFPT permittivity and Born charges with their ground state (28 atoms, 24 k-points, 72-point k-mesh for the density and further k-points of its own for the field's response, spin-polarised): 6.7 min on 32 vCPUs (Intel Xeon).", "phono3py and FourPhonon, phonon Boltzmann transport with three-phonon scattering and randomly sampled four-phonon processes, after a fit of force constants to given forces (14 atoms, 490 three-phonon q-points): 8.2 min on 16 vCPUs (Intel Xeon).", "Together these used 49 vCPU-hours."]}}